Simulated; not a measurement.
{"formula": "DyV6Sn6", "space_group": "P6/mmm", "property": "orbital make-up of the electronic states", "method": {"name": "r²SCAN, with Löwdin's projections of the states", "program": "our DFT code", "known_error": "In our tests on 61 crystals, our DFT code and VASP agreed within 0.05 eV on a centre and 1 point on a share nine times in ten, but another choice of orbitals often changes a share by 10 to 60% of itself, and typically moves a centre by 0.1 eV, or by 0.3 for an early metal's d and 0.7 for a metal's p."}, "notes": ["Our DFT code projects the states on free atoms' orbitals, made orthogonal by Löwdin's method, and our own script averages over energy, so counts and shares are approximate.", "A shell's centre is the mean energy of the middle 80% of its filled states, over all its element's atoms, and its marks are the means around their 10% and 90% points. Its count includes its share of the bonds, so a formally empty shell has one too.", "Energies are from the Fermi level, and states are counted down to −17 eV. A shell may have gaps between its marks, so its centre is a mean and needn't be a level. Weight in a distant band can pull a mark far out, and the centre too.", "Densities of states are of both spins, and are converged to about 5%, except beside narrow peaks and in dips. Those at the Fermi level are averaged over about 0.1 eV, so beside a steep edge they take in its tail.", "The rest of the states lies in shells that aren't named, such as most elements' outer s, or in no orbital, as between the atoms. Most metals' empty p shells aren't projected on, so their neighbours' counts and shares take in part of that weight.", "The d shell of Dy is wide enough to take in part of the neighbours' states, so its weight in the filled states and at the Fermi level can be too high.", "These states are calculated without spin–orbit coupling, which would split Sn 5p.", "The remaining notes are on the crystal's structure and ground state.", "Dy is calculated as trivalent, with its 4f electrons held in the core, so their moment and levels are left out. Its PAW file is pslibrary's, regenerated with an added f projector that was set by agreement with VASP.", "r²SCAN puts grey tin, the reference for Sn, about 0.1 eV per atom too far below white tin, the metal (against the real difference in Mehl et al., arXiv:2010.07168). So a metal's formation energy can be about 0.1 eV too high for each Sn atom, as our fit to measured intermetallics also finds, with a wide scatter. That changes its energy above the hull only where elemental Sn is a competing phase.", "The ground state's values with spin–orbit coupling are our DFT code's without it, plus the changes that VASP finds in r²SCAN, since our DFT code can't add it with our PAW files that hold 4f electrons in the core."], "values": {"filled_shells": {"Dy 5d": {"electrons_per_atom": 2.5, "centre_eV": -2.32, "lower_mark_eV": -7.2, "upper_mark_eV": -0.5}, "V 3d": {"electrons_per_atom": 4.0, "centre_eV": -1.4, "lower_mark_eV": -3.7, "upper_mark_eV": -0.4}, "Sn 5s": {"electrons_per_atom": 1.4, "centre_eV": -7.66, "lower_mark_eV": -9.9, "upper_mark_eV": -3.7}, "Sn 5p": {"electrons_per_atom": 2.9, "centre_eV": -2.98, "lower_mark_eV": -6.6, "upper_mark_eV": -1.0}}, "states_at_the_fermi_level_per_eV_per_atom": 0.31, "mean_states_per_eV_per_atom_in_ranges_from_the_fermi_level": {"−1.5 to 0 eV": 1.07, "−0.3 to 0 eV": 0.53, "0 to 0.3 eV": 0.38, "0 to 1.5 eV": 0.82}, "shares_at_the_fermi_level_percent": {"V 3d": 78, "Sn 5p": 13, "Dy 5d": 4, "Sn 5s": 1, "the rest": 4}, "states_at_the_fermi_level_per_eV_per_atom_of_its_element": {"Dy 5d": 0.14, "V 3d": 0.52, "Sn 5s": 0.009, "Sn 5p": 0.087}}, "structure": {"cell": {"a": 5.473, "c": 9.216}, "sites": [["Dy", "1a", 0, 0, 0], ["V", "6i", 0.5, 0, 0.2485], ["Sn", "2c", "1/3", "2/3", 0], ["Sn", "2d", "1/3", "2/3", 0.5], ["Sn", "2e", 0, 0, 0.3292]], "relaxed_in": "r²SCAN", "starting_structure": "a calculated one from the Open Quantum Materials Database"}, "ground_state": {"method": "r²SCAN", "program": "our DFT code", "energy_above_hull_meV_per_atom": 5, "magnetic_order_without_4f_moments": "none"}, "notes_on_the_results": {"notes": ["Within 1.5 eV of the Fermi level the density of states, per eV and atom and averaged over about 0.1 eV, is highest (1.88) at the upper end of that range. Within 1.5 eV of the Fermi level it is lowest (0.27) at +0.05 eV."]}, "run_times": {"this_property": ["Our DFT code, r²SCAN single point with density of states (13 atoms, 256 k-points, 1,372-point k-mesh for the density of states): 16 s on 16 vCPUs (AMD EPYC)."]}}